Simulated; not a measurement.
{"formula": "BAs", "space_group": "F-43m", "property": "point defect", "of": {"defect": "N on As's site"}, "method": {"name": "r²SCAN supercell at one k-point, searched from several starting structures in PBEsol, corrected for its size, and set against HSE06's band edges, with the energies of the states that are stable or nearly so from a larger supercell of 128 atoms", "program": "VASP 6.6.1, with our DFT code for the band edges and the permittivity, and pydefect 0.10.1 for the correction", "known_error": "This sort of defect wasn't checked systematically, but donors' levels deeper than 0.1 eV were 0.4 eV from measured ones on average, and anion vacancies' 0.6 eV; formation energies were 0.5 eV off for Schottky and Frenkel pairs, nearly all in halides, and a like calculation of neutral oxygen vacancies was 0.8 eV off; those tests had no larger supercell."}, "notes": ["N₂ is taken as no richer than at 1000 K and 1 bar, and all else is at 0 K.", "An electron that might trap itself beside it wasn't sought. Only the nearest neighbours are listed, so longer bonds may be left out.", "The remaining notes are on the crystal's structure and ground state.", "The gap in r²SCAN is typically 20 to 30% too narrow, by our tests."], "caution": "Some of these results are doubtful; see the notes after them.", "structure": {"cell": {"a": 4.784}, "sites": [["B", "4a", 0, 0, 0], ["As", "4c", 0.25, 0.25, 0.25]], "relaxed_in": "r²SCAN", "starting_structure": "a measured one from the Crystallography Open Database"}, "values": {"host_band_gap_eV": 1.83, "stable_charges": [0, -1], "transition_levels": [{"charges": "0/-1", "above_valence_band_eV": 1.64, "below_conduction_band_eV": 0.2}], "formation_energy_with_fermi_level_at_valence_band_top_eV": {"0": 3.86, "-1": 5.5}, "formation_energy_with_fermi_level_in_mid_gap_eV": 3.86, "growth_for_these_energies": {"favours_the_defect": "most", "chemical_potentials_from_elements_at_0_K_eV": {"N": -2.52, "As": 0.0}, "in_equilibrium_with": ["the phases into which the crystal would decompose, in its place", "solid BN from the Materials Project"]}, "unpaired_electrons": {"0": 0, "-1": 1}, "capture_of_a_carrier": {"charge_before": -1, "captures": "hole", "zero_phonon_line_eV": 1.64, "relaxation_energy_eV": 0.51, "mean_phonon_energy_meV": 43, "huang_rhys_factor": 11.8, "classical_barrier_to_nonradiative_capture_eV": 0.63, "emission_peak_if_radiative_eV": 1.13, "emission_width_at_300_K_eV": 0.42}}, "ground_state": {"method": "r²SCAN", "program": "our DFT code", "energy_above_hull_meV_per_atom": 19, "magnetic_order": "none"}, "notes_on_the_results": {"notes": ["Charges from +2 to −2 were calculated, in a supercell of 54 atoms whose images lie 10.1 Å apart. There, at one mean-value k-point, away from Γ, VASP relaxed 14 defect structures with PBEsol, and then, with r²SCAN, the best at each charge that the defect held. A relaxation stops, often at its first step in the second functional, once it is predicted to gain under 4 meV more in the first or 8 meV in the second, and that gain is counted. One that runs out of steps may have up to 50 meV left. The size correction (after Kumagai and Oba) uses a static permittivity of 9.4.", "Aligned by the mean electrostatic potential, HSE06's valence-band top lies 0.30 eV below r²SCAN's, and its conduction-band bottom 0.16 eV above r²SCAN's, whose gap is 1.38 eV with the supercell's settings. Unless it is said below, a deep level stays put while those edges move, so its depth changes by that edge's shift.", "With r²SCAN, VASP also relaxed the states that are stable or nearly so in a larger supercell, of 128 atoms whose images lie 13.5 Å apart, and corrected them likewise. That changed their energies by −0.27 eV at 0 and −0.19 eV at −1. The results include those changes, while the structures, the relaxation that follows a capture and any other state's energy are the first cell's. Counting from the valence-band top, the first cell alone gave (0/−1) at 1.56 eV. A still larger cell might move the formation energy by up to as much again, either way.", "At a charge of 0, it has 4 B at 1.71 to 1.75 Å, where As had 4 B at 2.07 Å. At a charge of −1, with one unpaired electron and 57% of the atoms' spin on one B, it has 3 B at 1.54 to 1.58 Å, where As had 4 B at 2.07 Å, and lies 0.5 Å off the site.", "These energies put the crystal 19 meV per atom above its competing phases of other formulas, which is within the functional's error, so it is taken as level with them, which narrows the chemical potentials' range or fixes them.", "At a charge of −1 the defect can capture a hole from the valence-band top, which frees 1.64 eV. The atoms then move, by 3.3 amu^½ Å in mass-weighted distance, and give 0.51 eV to phonons, so the emission peaks at 1.13 eV. By the forces that set off that motion, the phonons' mean energy is 43 meV, and so the Huang–Rhys factor is 12. That makes the band 0.35 eV wide at half its height in the cold, and 0.42 eV at 300 K. The two states' parabolas cross 0.63 eV up, which is the classical barrier to capture without light. Any error in HSE06's gap passes into these energies. Stiff modes rule the phonons' mean energy, so the Huang–Rhys factor is a lower bound. In our tests in GaN, this method's emission peaks were 0.15 to 0.9 eV too low.", "These numbers aren't settled, and are only for information. With the Fermi level at the valence-band top, the formation energy came out at 8.31 eV at a charge of −2."]}, "run_times": {"this_property": ["Our DFT code, r²SCAN single point (2 atoms, 7×7×7 k-mesh): 3 s on 4 vCPUs (AMD EPYC).", "Our DFT code, HSE06 single point with band energies (2 atoms, 8×8×8 k-mesh, bands at 2 k-points): 8 s on 16 vCPUs (AMD EPYC).", "Our DFT code, r²SCAN single point with band energies (2 atoms, 9×9×9 k-mesh, bands at 4 k-points): 4 s on 4 vCPUs (AMD EPYC).", "Our DFT code, r²SCAN DFPT Γ-point phonons, permittivity and Born charges with their ground state (2 atoms, 7×7×7 k-mesh, 7×7×7 k-mesh for the density and further k-points of its own for the field's response): 9 s on 4 vCPUs (AMD EPYC).", "pydefect, finite-size charge corrections, 17 runs: 2 to 3 s each on 4 vCPUs, summing to 37 s.", "Its runs, timed or not, include those on the perfect crystal, and any on an element, but not those behind its hull of competing phases."]}}